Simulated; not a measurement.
{"formula": "TeSeO4", "space_group": "Cc", "property": "point defect", "of": {"defect": "F on O's site", "site": ["O", "4a", 0.498, 0.4528, 0.885]}, "method": {"name": "r²SCAN supercell at one k-point, searched from several starting structures in PBEsol, corrected for its size, and set against HSE06's band edges", "program": "VASP 6.6.1, with our DFT code for the band edges and the permittivity, and pydefect 0.10.1 for the correction", "known_error": "Twenty donors' levels were 0.15 eV from measured ones on average, but the seven deeper than 0.1 eV were 0.4 off and the worst 1.4; formation energies were 0.5 eV off for Schottky and Frenkel pairs, nearly all in halides, and a like calculation of neutral oxygen vacancies was 0.8 eV off."}, "notes": ["The band edges are HSE06's, by our DFT code, 4.2 eV apart. Aligned by the mean electrostatic potential, HSE06's valence-band top lies 0.49 eV below r²SCAN's, and its conduction-band bottom 0.32 eV above r²SCAN's, whose gap is 3.39 eV with the supercell's settings. These values leave out spin–orbit coupling, which narrows the ground state's gap by 0.13 eV. Unless it is said below, a deep level stays put while those edges move, so its depth changes by that edge's shift.", "The remaining notes are on the crystal's structure and ground state.", "The gap in r²SCAN is typically 20 to 30% too narrow, by our tests.", "With spin–orbit coupling a gap in r²SCAN is usually too narrow, so it needn't be nearer the real one than the gap without."], "caution": "Some of these results are doubtful; see the notes after them.", "values": {"stable_charges": null, "transition_levels": null, "formation_energy_with_fermi_level_at_valence_band_top_eV": null, "formation_energy_with_fermi_level_in_mid_gap_eV": null}, "structure": {"cell": {"a": 8.078, "b": 12.558, "c": 4.462, "beta": 123.4}, "sites": [["Te", "4a", 0, 0.1107, 0], ["Se", "4a", 0.0014, 0.3777, 0.2583], ["O", "4a", 0.1881, 0.3902, 0.1809], ["O", "4a", 0.3146, 0.1068, 0.3123], ["O", "4a", 0.498, 0.4528, 0.885], ["O", "4a", 0.4988, 0.2544, 0.8238]], "relaxed_in": "r²SCAN", "starting_structure": "a measured one from the Crystallography Open Database"}, "ground_state": {"method": "r²SCAN", "program": "our DFT code", "energy_above_hull_meV_per_atom": 0, "magnetic_order": "none"}, "notes_on_the_results": {"notes": ["Charges from +1 to −3 were calculated, in a supercell of 60 atoms whose images lie 9.8 Å apart. There, at one mean-value k-point, away from Γ, VASP relaxed 20 defect structures with PBEsol, and then, with r²SCAN, the best at each charge that the defect held. A relaxation stops, often at its first step in the second functional, once it is predicted to gain under 4 meV more in the first or 8 meV in the second, and that gain is counted. One that runs out of steps may have up to 50 meV left. The size correction (after Kumagai and Oba) uses a static permittivity taken as 7 to 165 by axis. In our DFT code's perturbation theory with r²SCAN a polar vibration is too near zero in frequency to fix the permittivity, and that vibration is taken as real and very soft. Of three sites it is on the one that is lowest at a charge of +1, by 0.06 and 0.16 eV in PBEsol. Its other charges were started only there, and on another site its levels may differ. Of the eight sites that O has, only three were calculated.", "The defect's levels aren't settled, since at a charge of −3 the whole cell rearranged. Started from the same rearrangement, the perfect supercell gains nothing that matters in PBEsol, so the rearrangement is the defect's own, and reaches too far for this cell.", "The study goes on without counting those runs of the defect, so none of the numbers below is settled. As the Fermi level rises through the gap, the defect's charge goes from +1 to −1, then −2, then −3. (+1/−1) lies 2.73 eV above the valence-band top and 1.46 eV below the conduction-band bottom. It takes more than one electron at once (negative U), and there the charge 0 lies 0.37 eV higher. (−1/−2) lies 3.10 eV above the valence-band top and 1.09 eV below the conduction-band bottom. (−2/−3) lies 3.37 eV above the valence-band top and 0.82 eV below the conduction-band bottom. A missing state could only deepen the donor level.", "At a charge of +1, it has 1 Te at 1.96 Å and 1 O at 2.39 Å, where O had 2 Te at 1.90 to 2.05 Å and 1 O at 2.51 Å. At a charge of −1, it has 1 Te at 2.10 Å and 2 O at 2.50 Å, where O had 2 Te at 1.90 to 2.05 Å and 1 O at 2.53 Å, and lies 1.8 Å off the site, and 2 O atoms have moved 0.7 Å away from the defect's site. At a charge of −2, with one unpaired electron and 77% of the atoms' spin on two Te, it has 1 Te at 2.22 Å, 1 Se at 2.37 Å and 1 O at 2.64 Å, where O had 2 Te at 1.90 to 2.05 Å, and lies 2.1 Å off the site, and one O atom has moved 1.1 Å away from the defect's site. At a charge of −3, it has 1 Te at 2.18 Å, 1 Se at 2.35 Å and 1 O at 2.62 Å, where O had 2 Te at 1.90 to 2.05 Å, and lies 2.2 Å off the site, and 2 O atoms have moved 0.8 to 1.1 Å away from the defect's site.", "Formation energy, not settled: 0.85 eV with the Fermi level in mid-gap (−1.24 eV at the valence-band top and −1.88 eV at the conduction-band bottom), under the conditions of growth that favour the defect most, with chemical potentials, counted from the elements at 0 K, of −2.63 eV for F and −1.10 eV for O, in equilibrium with O₂ gas at 1000 K and 1 bar, elemental Se and solid Te₂O₃F₂ from the Materials Project. Where the energy is below zero, the defect would form until it had moved the Fermi level.", "At a charge of −1 the defect can capture a hole from the valence-band top, which frees 2.36 eV. Its luminescence isn't settled, since its levels aren't, so these numbers are only for information. The atoms then rearrange, by 13.6 amu^½ Å in mass-weighted distance, and give 1.61 eV to phonons, so the emission peaks at 0.75 eV. Of that relaxation, 0.35 eV is the correction for the cell's size, mostly for the ions' polarisation beyond it. The motion and its forces are only those within the cell. An atom moves by 1.5 Å or more, so that distance is too long if a like site lies nearer. By the forces that set off that motion, the phonons' mean energy is 31 meV, and so the Huang–Rhys factor is 51. That makes the band 0.53 eV wide at half its height in the cold, and 0.72 eV at 300 K. The two states' parabolas cross 0.09 eV up, which is the classical barrier to capture without light. Any error in HSE06's gap passes into these energies. This capture is at the level (0/−1), 2.36 eV above the valence-band top and 1.83 eV below the conduction-band bottom. That isn't among the levels above, since the state at a charge of 0 misses being stable by 0.37 eV where it comes nearest. In that state, with one unpaired electron and 64% of the atoms' spin on one Te, it has 1 Te at 2.04 Å and 1 O at 2.45 Å, where O had 2 Te at 1.90 to 2.05 Å and 1 O at 2.53 Å, and lies 0.3 Å off the site.", "At a charge of −3 at least one starting structure didn't settle, or rearranged the whole cell, and is left out.", "These further numbers aren't settled. Another state at a charge of −3 isn't counted, since the whole cell rearranged. If it is counted, then by r²SCAN's own states, at +1, 0, −1, −2 and −3, (−1/−3) lies 1.46 eV below the conduction-band bottom.", "At a charge of −2 and −3 it has moved so far that it is really an interstitial beside a vacancy. Only the nearest neighbours are listed, so longer bonds may be left out.", "The remaining notes are on the crystal's structure and ground state.", "The crystal's structure is within 0.1 Å of space group Ima2.", "The crystal's relaxation began in space group P1 with 12 atoms in the primitive cell, and ended within 0.03 Å of the higher symmetry of space group Cc."]}, "run_times": {"this_property": ["Our DFT code, r²SCAN single point (12 atoms, 45 k-points): 9 s on 4 vCPUs (AMD EPYC).", "Our DFT code, r²SCAN single point (12 atoms, 210 k-points): 10 s on 16 vCPUs (AMD EPYC).", "Our DFT code, HSE06 single point with band energies (12 atoms, 45 k-points, bands at 6 k-points): 77 s on 16 vCPUs (AMD EPYC).", "Our DFT code, r²SCAN single point with band energies (12 atoms, 112 k-points, bands at 4 k-points): 23 s on 4 vCPUs (AMD EPYC).", "Our DFT code, r²SCAN DFPT Γ-point phonons, permittivity and Born charges with their ground state (12 atoms, 45 k-points, 256-point k-mesh for the density and further k-points of its own for the field's response): 62 s on 16 vCPUs (AMD EPYC).", "Our DFT code, r²SCAN DFPT Γ-point phonons with their ground state (12 atoms, 200 k-points): 77 s on 16 vCPUs (AMD EPYC).", "pydefect, finite-size charge corrections, 24 runs: 2 to 4 s each on 4 vCPUs, summing to 72 s.", "Its runs, timed or not, include those on the perfect crystal, and any on an element, but not those behind its hull of competing phases."]}}